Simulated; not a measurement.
{"formula": "Fr2YbInI6", "space_group": "Fm-3m", "property": "orbital make-up of the electronic states", "method": {"name": "r²SCAN+rVV10, with Löwdin's projections of the states", "program": "our DFT code", "known_error": "In our tests on 61 crystals, our DFT code and VASP agreed within 0.05 eV on a centre and 1 point on a share nine times in ten, but another choice of orbitals often changes a share by 10 to 60% of itself, and typically moves a centre by 0.1 eV, or by 0.3 for an early metal's d and 0.7 for a metal's p."}, "notes": ["Our DFT code projects the states on free atoms' orbitals, made orthogonal by Löwdin's method, and our own script averages over energy, so counts and shares are approximate.", "The values leave out spin–orbit coupling.", "The remaining notes are on the crystal's structure and ground state.", "Nearly all the compounds of Fr from which the hull is built are copies of like elements' compounds, so a missing competing phase is likelier than usual.", "r²SCAN binds trivalent Yb too weakly, by about 0.6 eV for each Yb atom beyond its usual error, and divalent YbCl₂ by 0.4, in our tests against measurement. It also puts Yb's filled 4f levels too high, which narrows the gap of a compound of divalent Yb or closes it.", "r²SCAN+rVV10 can give a metal moments that are too large, or that the real one lacks, and can choose the wrong order."], "caution": "The crystal's structure or ground state is in some doubt; see the notes after the results.", "structure": {"cell": {"a": 12.285}, "sites": [["Fr", "8c", 0.25, 0.25, 0.25], ["Yb", "4a", 0, 0, 0], ["In", "4b", 0.5, 0.5, 0.5], ["I", "24e", 0.2458, 0, 0]], "relaxed_in": "r²SCAN+rVV10", "starting_structure": "a guess, made by putting other elements into another crystal's structure, with its cell estimated from like compounds, by learned potentials and a fit to DFT's volumes"}, "values": {"filled_shells": null, "shares_at_the_fermi_level_percent": null}, "ground_state": {"method": "r²SCAN+rVV10", "program": "our DFT code", "energy_above_hull_meV_per_atom": 26, "magnetic_order": "antiferromagnetic", "kind_of_order_is_decided_in_this_method": false}, "notes_on_the_results": {"notes": ["A run for this analysis departs from the ground state's: a moment differs by 0.84 μB. So one of the two isn't converged, or they are in different states. For that reason its figures, which follow, don't count as the crystal's values. Filled states per atom, of the shells that this analysis covers, with their centre, and in brackets their mean energies around the 10% and the 90% mark: Yb 5d, 1.9 electrons at −4.91 eV (−12.72 to −2.13); Yb 4f, 13.6 electrons at −0.81 eV (−1.22 to −0.40); In 5s, 1.6 electrons at −3.66 eV (−6.99 to −0.10); In 5p, 1.3 electrons at −5.61 eV (−12.74 to −2.97); I 5p, 5.4 electrons at −2.51 eV (−3.91 to −1.62). Energies are from the Fermi level, and states are counted down to −12 eV, or −17 for Yb 5d, In 5s, In 5p and I 5p. A shell may have gaps between its marks, and a little weight in a distant band can pull either one far out. The d shell of Yb is wide enough to take in part of its neighbours' states, so its count can be too high.", "A run for this analysis departs from the ground state's: a moment differs by 0.84 μB. So one of the two isn't converged, or they are in different states. For that reason its figures, which follow, don't count as the crystal's values. States at the Fermi level, per eV and per atom of each element: Yb 5d 0.167, Yb 4f 3.465, In 5s 1.352, In 5p 0.012 and I 5p 0.252. So the states there are 2% Yb 5d, 51% Yb 4f, 20% In 5s, 22% I 5p and 4% in other orbitals. All the states, of both spins, per eV and atom: 0.681 at the Fermi level. Below it they average 0.583 over 0.3 eV and 1.049 over 1.5 eV, and above it 0.327 and 0.066. Within 1.5 eV of the Fermi level, and averaged over about 0.1 eV, that density is highest (4.13) at −0.90 eV, and stays above half of that from −0.97 to −0.78 eV. It is lowest (0.000) at the upper end of that range. The empty d shell of Fr isn't projected on, though those of Ca, Sr and Ba are. So the other atoms' figures take in part of that weight, and can read up to about a fifth higher than they would beside one of those three.", "The remaining notes are on the crystal's structure and ground state.", "The magnetic order is undecided, since the lowest states are too close to rank with confidence.", "A distortion to a lower symmetry shifts atoms by up to 0.01 Å, which is averaged out in the structure that is given.", "With an open 4f shell on Yb, the crystal may really have a gap: in our tests r²SCAN left none in NaYbS₂, to which HSE06 gave 2.2 eV."]}, "run_times": {"this_property": ["Our DFT code, r²SCAN+rVV10 single point with density of states, 2 runs (20 atoms, 384-point k-mesh for the density of states, spin-polarised): 33 min (48 k-points) and 78 min (180 k-points) on 32 vCPUs (Intel Xeon).", "Our DFT code, r²SCAN+rVV10 single point with density of states, with its SCF unconverged (20 atoms, 180 k-points, 384-point k-mesh for the density of states, spin-polarised): 18 min on 16 vCPUs (AMD EPYC).", "Together these used 64 vCPU-hours."]}}